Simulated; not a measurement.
{"formula": "La3Pd3Te4", "space_group": "I-43d", "property": "band gap", "method": {"name": "HSE06, without phonons or spin–orbit coupling", "program": "dft", "known_error": "In our tests HSE06 closed several narrow gaps, of up to 0.3 eV, and an optical one of 0.75 eV. A zero can also be false where the real crystal has a lower symmetry."}, "notes": ["The calculation keeps the crystal's symmetry, so it could miss a gap that needs orbitals or charges to order, or atoms to pair."], "structure": {"cell": {"a": 10.037}, "sites": [["La", "12a", 0.375, 0, 0.25], ["Pd", "12b", 0.875, 0, 0.25], ["Te", "16c", 0.0817, 0.0817, 0.0817]], "relaxed_in": "r²SCAN+rVV10", "starting_structure": "a calculated one from the Alexandria database"}, "values": {"band_gap_eV": 0.0, "band_gap_with_spin_orbit_eV": null}, "ground_state": {"method": "r²SCAN+rVV10", "program": "dft", "energy_above_hull_meV_per_atom": 5, "band_gap_eV": 0.0, "band_gap_with_spin_orbit_eV": 0.0, "magnetic_order": "none"}, "notes_on_the_results": {"notes": ["HSE06 with spin–orbit coupling wasn't run, since so plain a metal would have no gap with it either."]}, "run_times": {"this_property": ["HSE06 single point with band energies (20 atoms, 3×3×3 k-mesh, bands at 7 k-points): 66 s on 16 vCPUs (AMD EPYC).", "HSE06 single point (20 atoms, 3×3×3 k-mesh): 25 s on 16 vCPUs (AMD EPYC).", "Together these used 24 vCPU-minutes."]}}